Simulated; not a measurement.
{"formula": "Sr2Cu3O2Se2", "space_group": "I4/mmm", "property": "orbital make-up of the electronic states", "method": {"name": "r²SCAN, with Löwdin's projections of the states", "program": "our DFT code", "known_error": "In our tests on 61 crystals, our DFT code and VASP agreed within 0.05 eV on a centre and 1 point on a share nine times in ten, but another choice of orbitals often changes a share by 10 to 60% of itself, and typically moves a centre by 0.1 eV, or by 0.3 for an early metal's d and 0.7 for a metal's p."}, "notes": ["Our DFT code projects the states on free atoms' orbitals, made orthogonal by Löwdin's method, and our own script averages over energy, so counts and shares are approximate.", "A shell's centre is the mean energy of the middle 80% of its filled states, over all its element's atoms, and its marks are the means around their 10% and 90% points. Its count includes its share of the bonds, so a formally empty shell has one too.", "What a shell has below the lowest energy that is counted, as in the 2s bands of N, O and F, is left out, so its count can be short.", "Energies are from the Fermi level, and states are counted down to −12 eV. A shell may have gaps between its marks, so its centre is a mean and needn't be a level. Weight in a distant band can pull a mark far out, and the centre too.", "Densities of states are of both spins, and are converged to about 5%, except beside narrow peaks and in dips. Those at the Fermi level are averaged over about 0.1 eV, so beside a steep edge they take in its tail.", "The rest of the states lies in shells that aren't named, such as most elements' outer s, or in no orbital, as between the atoms. Most metals' empty p shells aren't projected on, so their neighbours' counts and shares take in part of that weight.", "The empty d shell of Sr is projected on for the shares, and not for the counts.", "The d shell of Sr is wide enough to take in part of the neighbours' states, so its weight at the Fermi level can be too high.", "These states are calculated without spin–orbit coupling, which would split Se 4p."], "caution": "The crystal's structure or ground state is in some doubt; see the notes after the results.", "structure": {"cell": {"a": 3.968, "c": 19.05}, "sites": [["Sr", "4e", 0, 0, 0.4133], ["Cu", "2a", 0, 0, 0], ["Cu", "4d", 0, 0.5, 0.25], ["O", "4c", 0, 0.5, 0], ["Se", "4e", 0, 0, 0.1706]], "relaxed_in": "r²SCAN", "starting_structure": "a calculated one from the Alexandria database"}, "values": {"filled_shells": {"Cu 3d": {"electrons_per_atom": 9.6, "centre_eV": -2.34, "lower_mark_eV": -4.3, "upper_mark_eV": -1.0}, "O 2p": {"electrons_per_atom": 5.3, "centre_eV": -3.63, "lower_mark_eV": -5.8, "upper_mark_eV": -1.7}, "Se 4p": {"electrons_per_atom": 5.1, "centre_eV": -3.57, "lower_mark_eV": -5.5, "upper_mark_eV": -0.6}}, "states_at_the_fermi_level_per_eV_per_atom": 0.2, "mean_states_per_eV_per_atom_in_ranges_from_the_fermi_level": {"−1.5 to 0 eV": 0.63, "−0.3 to 0 eV": 0.28, "0 to 0.3 eV": 0.1, "0 to 1.5 eV": 0.071}, "shares_at_the_fermi_level_percent": {"Cu 3d": 48, "Se 4p": 39, "O 2p": 6, "Sr 4d": 3, "the rest": 5}, "states_at_the_fermi_level_per_eV_per_atom_of_its_element": {"Sr 4d": 0.027, "Cu 3d": 0.29, "O 2p": 0.057, "Se 4p": 0.35}}, "ground_state": {"method": "r²SCAN", "program": "our DFT code", "energy_above_hull_meV_per_atom": 0, "magnetic_order": "antiferromagnetic"}, "notes_on_the_results": {"notes": ["Within 1.5 eV of the Fermi level the density of states, per eV and atom and averaged over about 0.1 eV, is highest (1.03) at −1.00 eV. It stays above half of that from −1.23 to −0.48 eV. Within 1.5 eV of the Fermi level it is lowest (0.040) at the upper end of that range.", "The remaining notes are on the crystal's structure and ground state.", "Only some starts reach its moments, and DFT often gives such a metal moments that the real one lacks, so this one's may not be real."]}, "run_times": {"this_property": ["Our DFT code, r²SCAN single point with density of states, 2 runs (18 atoms, 7×7×7 k-mesh, 12×12×12 k-mesh for the density of states, spin-polarised): 3.2 to 3.3 min each on 16 vCPUs (AMD EPYC).", "Of these, the runs added for the analysis of the shells (methods run: r²SCAN) used 52 vCPU-minutes.", "Of these, the runs added for the analysis of the Fermi level (methods run: r²SCAN) used 52 vCPU-minutes.", "A calculation may also rest on runs that weren't added for it."]}}